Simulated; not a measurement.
{"material": "W(110) on LaGaO₃(010) (orthorhombic perovskite structure)", "family": "metal films on oxides and halides", "design": {"metal": "W(110)", "substrate": "LaGaO3(010)"}, "interface": "W(110) on LaGaO₃(010) (orthorhombic perovskite structure)", "metal_structure": "bcc", "model": "A clean film on a clean face, at 0 K. It is strained to a common cell with at least six of its atoms to a layer, and never to a smaller one or a multiple of that, even where the two lattices match, so it usually meets the face at many different sites. The work of adhesion is the work to part them, or twice the metal's surface energy if that is less. The contact angle follows from it by the Young–Dupré equation.", "method": "r²SCAN+rVV10 with PAW at 450 eV, in the DFT code. The learned potential PET-MAD searched for the face's reconstruction and the film's placing, and DFT relaxed the lowest that it found, with the ceramic's lower half held and the film's outer layers rigid. There is no dipole correction. The ceramic's surface energy is that of the lowest reconstruction that PET-MAD found in short searches of the face's smallest cell and of larger ones, by r²SCAN+rVV10, with its own PAW datasets and a smooth cutoff centred on 540 eV. It was relaxed on the slab's top, and the underside's share was taken off, so that the value is for a slab with it on both faces. A longer search might lower it. Each material's crystal, the ceramic's surface energy, the metal's and an insulator's band edges were calculated once beforehand, and aren't among this design's timed runs. The crystals and edges are from the DFT code, and a surface energy whose method isn't given above is from the DFT code.", "check_against_measurements": {"summary": "The work of adhesion was compared with published wetting, mostly read at second hand (Harding 1970, Ogino 1973, Li 1992, Gladkikh 2015, and others). Nearly all is of liquid drops, whose works were divided by 0.78, the median ratio of the liquids' measured tensions to the calculated surface energies. On 46 pairs, changes were 0.73 J/m² off, against 0.84 for predicting none, but changes of substrate alone were no better than predicting none, and Fe, Co and Ni on silica came out about 1 J/m² too low. So the least change is supported only for a change of metal. A single contact angle, fitted to all pairs, does better, at 0.60. Pairs that reacted in the laboratory were left out, though some are allowed here, such as Ti on MgO. The angle was not scored, and the height and the barrier are unchecked. Three pairs that were found later, on Y₂O₃ and BaTiO₃, were missed by 0.4 to 0.6 J/m², and leave those figures nearly as they are. Only 16 of the listed crystals were compared, so the rest are unchecked, as are films of Sb, Bi and compounds.", "properties": {"work of adhesion": {"bar": "missed, with an error in a change of 0.73 J/m² where at most 0.45 was allowed, and 73% of signs right where 80% were needed", "least_change_taken_as_resolved": "0.8 J/m²"}}, "failed": {"a work of adhesion's change between two substrates": "an error in a change of 0.68 J/m², against a bar of 0.45 and 0.60 for predicting no change"}}, "warnings": ["This face is polar, so half of its outermost plane was moved to the slab's other side. A real one may be compensated otherwise."], "caution": "Some of these results are doubtful; see the notes after them.", "work_of_adhesion_J_per_m2": null, "work_to_part_J_per_m2": null, "work_to_part_before_sides_relax_J_per_m2": null, "work_to_part_by_PET_MAD_J_per_m2": null, "given_back_as_sides_relax_J_per_m2": null, "contact_angle_degrees": null, "metal_surface_energy_J_per_m2": 3.91, "ceramic_surface_energy_mean_of_both_faces_J_per_m2": 1.6, "first_layer_above_highest_ceramic_atom_angstrom": null, "first_layer_to_nearest_ceramic_atom": null, "in_the_top_angstrom_of_a_cell_of_the_bare_face": "2 O and 1 Ga, for the reconstruction under the film", "area_angstrom2": 60.4, "film_principal_strains": [0.0035, -0.054], "angle_as_laid_between_film_shortest_in_plane_bond_and_face_shortest_repeat_degrees": 26.5, "k_mesh": [3, 3, 1], "electron_barrier_with_HSE06_edges_eV": null, "ceramic_HSE06_gap_on_its_mesh_eV": 5.53, "barrier_range_over_the_middle_atoms_eV": null, "barrier_definition": "The bulk's HSE06 conduction edge, lined up on the electrostatic potential at the slab's middle atoms, less the slab's r²SCAN+rVV10 Fermi level. The range is the span of those atoms' line-ups. That span is between single sites of a thin, relaxed slab, and isn't the mean's error. In 173 test designs the innermost atoms alone moved the mean by at most about 0.25 eV.", "bulk_HSE06_and_r2SCAN_edges_seconds_on_16_CPUs": 175, "crystals": ["LaGaO₃ is indexed in Pnma, with a = 5.481 Å, b = 7.755 Å, c = 5.508 Å, as DFT relaxed it. It started from the Crystallography Open Database's entry 1526869, which PET-MAD relaxed first."], "structure_relaxed_by_PET_MAD": {"cell_angstrom": [[-5.508, 5.481, 0.0], [-5.508, -5.481, 0.0], [0.0, 0.0, 35.6]], "elements": ["Ga", "Ga", "O", "O", "O", "O", "La", "La", "La", "La", "O", "O", "O", "O", "O", "O", "O", "O", "Ga", "Ga", "Ga", "Ga", "O", "O", "O", "O", "La", "La", "La", "La", "O", "O", "O", "O", "O", "O", "O", "O", "Ga", "Ga", "Ga", "Ga", "O", "O", "O", "O", "La", "La", "La", "La", "O", "O", "O", "O", "O", "O", "O", "O", "Ga", "Ga", "Ga", "Ga", "O", "O", "O", "O", "La", "La", "La", "La", "O", "O", "O", "O", "O", "O", "O", "O", "Ga", "Ga", "W", "W", "W", "W", "W", "W", "W", "W", "W", "W", "W", "W", "W", "W", "W", "W", "W", "W", "W", "W", "W", "W", "W", "W", "W", "W", "W", "W", "W", "W", "W", "W", "W", "W", "W", "W"], "positions_angstrom": [[-3.056, 3.01, 5.793], [-3.056, -2.47, 5.793], [-4.305, 1.822, 6.017], [-4.305, -3.659, 6.017], [-8.134, -0.841, 5.5], [-2.626, -0.841, 5.5], [-2.765, 0.199, 7.557], [-8.273, 0.199, 7.557], [-5.513, 2.88, 7.788], [-5.513, -2.601, 7.788], [-5.872, -0.149, 7.71], [-0.364, -0.149, 7.71], [-7.824, -2.779, 7.572], [-7.824, 2.702, 7.572], [-9.407, -1.188, 9.303], [-3.9, -1.188, 9.303], [-4.266, 1.566, 9.35], [-4.266, -3.915, 9.35], [-8.252, -2.719, 9.644], [-2.745, -2.719, 9.644], [-5.502, -5.475, 9.578], [-5.502, 0.006, 9.578], [-1.515, 1.257, 9.857], [-7.022, 1.257, 9.857], [-6.719, -1.539, 9.954], [-6.719, 3.942, 9.954], [-8.227, -0.103, 11.526], [-2.72, -0.103, 11.526], [-5.526, -2.857, 11.596], [-5.526, 2.624, 11.596], [-5.131, 0.049, 11.536], [-10.639, 0.049, 11.536], [-3.13, 2.786, 11.57], [-3.13, -2.695, 11.57], [-6.764, -1.493, 13.217], [-6.764, 3.988, 13.217], [-1.498, 1.247, 13.217], [-7.005, 1.247, 13.217], [0.0, 0.0, 13.499], [-5.508, -0.0, 13.499], [-2.754, 2.74, 13.499], [-2.754, -2.74, 13.499], [-4.247, 1.484, 13.803], [-4.248, -4.003, 13.796], [-9.528, -1.264, 13.796], [-4.018, -1.26, 13.785], [-2.802, 0.12, 15.434], [-8.288, 0.118, 15.428], [-5.483, 2.854, 15.453], [-5.451, -2.627, 15.463], [-5.881, -0.068, 15.456], [-0.413, -0.036, 15.446], [-7.854, -2.803, 15.498], [-7.9, 2.665, 15.487], [-9.495, -1.196, 17.022], [-3.935, -1.204, 17.079], [-4.297, 1.526, 17.104], [-4.314, -3.992, 17.133], [-2.747, 2.738, 17.431], [-8.305, 2.696, 17.457], [-5.497, 5.459, 17.344], [-5.464, -0.034, 17.374], [-1.499, 1.161, 17.824], [-7.014, 1.174, 17.742], [-6.632, -1.56, 17.791], [-6.673, 3.921, 17.731], [-8.064, -0.217, 19.426], [-2.614, -0.307, 19.443], [-5.552, -3.056, 19.516], [-5.488, 2.596, 19.325], [-4.982, 0.113, 19.359], [-10.519, -0.052, 19.538], [-3.23, 3.005, 19.249], [-3.225, -2.701, 19.333], [-6.425, -1.552, 21.163], [-6.807, 4.122, 21.172], [-1.989, 1.471, 21.005], [-6.729, 1.224, 21.162], [0.504, -0.546, 21.386], [-5.245, -0.042, 21.193], [-12.688, -1.213, 23.1], [-10.229, -2.451, 23.412], [-13.296, 1.78, 22.753], [-14.598, -2.97, 23.414], [-12.163, -4.172, 23.13], [-15.081, 0.025, 23.409], [-10.906, 0.735, 23.505], [-13.987, -6.065, 23.349], [-17.037, -1.771, 23.168], [-13.038, 0.363, 25.591], [-10.605, -0.876, 25.599], [-8.12, -2.074, 25.557], [-14.857, -1.48, 25.608], [-12.422, -2.689, 25.569], [-9.971, -3.909, 25.597], [-16.748, -3.274, 25.612], [-14.231, -4.52, 25.588], [-11.808, -5.737, 25.549], [-12.73, -1.167, 27.865], [-10.282, -2.385, 27.865], [-13.342, 1.878, 27.865], [-14.566, -2.994, 27.865], [-12.118, -4.212, 27.865], [-15.178, 0.051, 27.865], [-10.894, 0.66, 27.865], [-13.954, -6.039, 27.865], [-17.013, -1.776, 27.865], [-13.036, 0.356, 30.1], [-10.588, -0.862, 30.1], [-8.14, -2.08, 30.1], [-14.872, -1.471, 30.1], [-12.424, -2.689, 30.1], [-9.976, -3.907, 30.1], [-16.707, -3.298, 30.1], [-14.26, -4.516, 30.1], [-11.812, -5.734, 30.1]]}, "structure_relaxed_by_DFT": {"cell_angstrom": [[-5.508, 5.481, 0.0], [-5.508, -5.481, 0.0], [0.0, 0.0, 35.6]], "elements": ["Ga", "Ga", "O", "O", "O", "O", "La", "La", "La", "La", "O", "O", "O", "O", "O", "O", "O", "O", "Ga", "Ga", "Ga", "Ga", "O", "O", "O", "O", "La", "La", "La", "La", "O", "O", "O", "O", "O", "O", "O", "O", "Ga", "Ga", "Ga", "Ga", "O", "O", "O", "O", "La", "La", "La", "La", "O", "O", "O", "O", "O", "O", "O", "O", "Ga", "Ga", "Ga", "Ga", "O", "O", "O", "O", "La", "La", "La", "La", "O", "O", "O", "O", "O", "O", "O", "O", "Ga", "Ga", "W", "W", "W", "W", "W", "W", "W", "W", "W", "W", "W", "W", "W", "W", "W", "W", "W", "W", "W", "W", "W", "W", "W", "W", "W", "W", "W", "W", "W", "W", "W", "W", "W", "W", "W", "W"], "positions_angstrom": [[-3.056, 3.01, 5.793], [-3.056, -2.47, 5.793], [-4.305, 1.822, 6.017], [-4.305, -3.659, 6.017], [-8.134, -0.841, 5.5], [-2.626, -0.841, 5.5], [-2.765, 0.199, 7.557], [-8.273, 0.199, 7.557], [-5.513, 2.88, 7.788], [-5.513, -2.601, 7.788], [-5.872, -0.149, 7.71], [-0.364, -0.149, 7.71], [-7.824, -2.779, 7.572], [-7.824, 2.702, 7.572], [-9.407, -1.188, 9.303], [-3.9, -1.188, 9.303], [-4.266, 1.566, 9.35], [-4.266, -3.915, 9.35], [-8.252, -2.719, 9.644], [-2.745, -2.719, 9.644], [-5.502, -5.475, 9.578], [-5.502, 0.006, 9.578], [-1.515, 1.257, 9.857], [-7.022, 1.257, 9.857], [-6.719, -1.539, 9.954], [-6.719, 3.942, 9.954], [-8.227, -0.103, 11.526], [-2.72, -0.103, 11.526], [-5.526, -2.857, 11.596], [-5.526, 2.624, 11.596], [-5.131, 0.049, 11.536], [-10.639, 0.049, 11.536], [-3.13, 2.786, 11.57], [-3.13, -2.695, 11.57], [-6.764, -1.493, 13.217], [-6.764, 3.988, 13.217], [-1.498, 1.247, 13.217], [-7.005, 1.247, 13.217], [0.0, 0.0, 13.499], [-5.508, 0.0, 13.499], [-2.754, 2.74, 13.499], [-2.754, -2.74, 13.499], [-4.252, 1.49, 13.784], [-4.252, -3.995, 13.78], [-9.526, -1.256, 13.776], [-4.015, -1.255, 13.772], [-2.793, 0.112, 15.426], [-8.288, 0.112, 15.415], [-5.488, 2.852, 15.438], [-5.473, -2.637, 15.448], [-5.891, -0.063, 15.436], [-0.413, -0.034, 15.436], [-7.868, -2.804, 15.472], [-7.894, 2.671, 15.468], [-9.501, -1.198, 16.989], [-3.954, -1.214, 17.049], [-4.303, 1.514, 17.074], [-4.313, -3.987, 17.101], [-2.772, 2.73, 17.406], [-8.307, 2.7, 17.427], [-5.494, 5.458, 17.351], [-5.472, -0.034, 17.349], [-1.518, 1.166, 17.774], [-7.022, 1.17, 17.706], [-6.663, -1.561, 17.73], [-6.69, 3.92, 17.704], [-8.098, -0.212, 19.363], [-2.623, -0.296, 19.402], [-5.554, -3.011, 19.434], [-5.525, 2.591, 19.319], [-5.011, 0.054, 19.319], [-10.55, -0.0, 19.442], [-3.266, 2.995, 19.214], [-3.225, -2.699, 19.304], [-6.528, -1.537, 21.142], [-6.728, 4.075, 21.104], [-1.968, 1.473, 20.943], [-6.777, 1.188, 21.107], [0.502, -0.506, 21.3], [-5.287, -0.068, 21.143], [-12.675, -1.167, 23.071], [-10.219, -2.431, 23.324], [-13.294, 1.763, 22.696], [-14.546, -2.956, 23.32], [-12.125, -4.169, 23.096], [-15.098, 0.02, 23.324], [-10.863, 0.746, 23.424], [-13.964, -6.078, 23.218], [-16.996, -1.822, 23.113], [-13.009, 0.368, 25.504], [-10.564, -0.864, 25.5], [-8.093, -2.066, 25.444], [-14.823, -1.477, 25.5], [-12.392, -2.677, 25.482], [-9.934, -3.9, 25.491], [-16.717, -3.267, 25.517], [-14.197, -4.511, 25.48], [-11.779, -5.73, 25.45], [-12.698, -1.162, 27.766], [-10.25, -2.38, 27.766], [-13.31, 1.884, 27.766], [-14.534, -2.989, 27.766], [-12.086, -4.207, 27.766], [-15.146, 0.056, 27.766], [-10.862, 0.666, 27.766], [-13.922, -6.034, 27.766], [-16.982, -1.771, 27.766], [-13.004, 0.361, 30.002], [-10.556, -0.857, 30.002], [-8.109, -2.075, 30.002], [-14.84, -1.466, 30.002], [-12.392, -2.684, 30.002], [-9.944, -3.902, 30.002], [-16.676, -3.293, 30.002], [-14.228, -4.511, 30.002], [-11.78, -5.729, 30.002]]}, "notes_on_the_results": {"warnings": ["This interface has reacted: the film has pulled 1 O out of place, breaking each one's shortest bond to the ceramic.", "The film wasn't laid on the reconstruction whose surface energy is given, but on a costlier one. On the lower one its height, its structure and any barrier could differ a good deal."], "why_null": "Values of work_of_adhesion_J_per_m2, work_to_part_J_per_m2, work_to_part_before_sides_relax_J_per_m2, work_to_part_by_PET_MAD_J_per_m2, given_back_as_sides_relax_J_per_m2, contact_angle_degrees, electron_barrier_with_HSE06_edges_eV, barrier_range_over_the_middle_atoms_eV, first_layer_above_highest_ceramic_atom_angstrom and first_layer_to_nearest_ceramic_atom that aren't known to be sound are left out."}, "run_times": ["search of a film's placings with PET-MAD (116 atoms): 125 s on 16 vCPUs (Intel Xeon).", "r²SCAN+rVV10 relaxation of a slab, 6 runs (36 to 116 atoms): 19 to 1,999 s each on 16 vCPUs (AMD EPYC, Intel Xeon).", "r²SCAN+rVV10 levels of a slab (116 atoms): 86 s on 16 vCPUs (Intel Xeon)."]}